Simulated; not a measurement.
{"formula": "LaPrMgPb", "space_group": "F-43m", "property": "vacancy", "of": {"defect": "Mg vacancy", "charge": 0}, "method": {"name": "r²SCAN supercell, relaxed in a fixed cell", "program": "our DFT code", "known_error": "In 25 pure metals the vacancy's energy was 0.3 eV from the measured one on average and up to 1.1 eV off; no alloy or metallic compound was checked, and of magnetic compounds only two oxides, whose O vacancies were 0.3 and 0.9 eV too high."}, "notes": ["It is in a supercell of 48 atoms that repeats every 11.2 Å.", "Its cell was run without spin, so no moment was looked for.", "The 4f electrons of Pr are held in the core, so their moments are left out, and their number can't change beside a vacancy.", "In the compound the chemical potential of Mg is at most its element's, and wherever it is lower, the vacancy costs less by as much.", "The values leave out spin–orbit coupling.", "The remaining notes are on the crystal's structure and ground state.", "Pr is calculated as trivalent, with its 4f electrons held in the core, so their moment and levels are left out. Its PAW file is pslibrary's, regenerated with an added f projector that was set by agreement with VASP.", "The ground state's values with spin–orbit coupling are our DFT code's without it, plus the changes that VASP finds in r²SCAN, since our DFT code can't add it with our PAW files that hold 4f electrons in the core."], "values": {"formation_energy_with_its_atom_put_in_its_element_eV": 0.27, "the_same_with_no_atom_moved_eV": 0.34, "element_as": "hcp Mg (space group P6_3/mmc)", "change_of_net_moment_without_4f_moments_muB": null}, "structure": {"cell": {"a": 7.9}, "sites": [["La", "4a", 0, 0, 0], ["Pr", "4b", 0.5, 0.5, 0.5], ["Mg", "4c", 0.25, 0.25, 0.25], ["Pb", "4d", 0.75, 0.75, 0.75]], "relaxed_in": "r²SCAN", "starting_structure": "a calculated one from the Alexandria database"}, "ground_state": {"method": "r²SCAN", "program": "our DFT code", "energy_above_hull_meV_per_atom": 110, "magnetic_order_without_4f_moments": "none"}, "notes_on_the_results": {"notes": ["Relaxing moves the nearest atoms: 4 La by 0.03 Å inwards; 4 Pr by 0.07 Å inwards; 6 Pb by 0.03 Å inwards.", "A learned potential (PET-OMat) gave DFT its first guess, and found no other low minimum by pushing the atoms around this vacancy."]}, "run_times": {"this_property": ["The learned potential PET-OMat, relaxations of a supercell with a vacancy (47 atoms, 1 defect position): 32 s on 16 vCPUs (AMD EPYC).", "Our DFT code, r²SCAN relaxation in a fixed cell, 2 runs (18 k-points, 4 steps): 60 s (47 atoms) and 1.7 min (48 atoms) on 16 vCPUs (Intel Xeon).", "Our DFT code, r²SCAN single point, 3 runs: from 40 s (4 atoms, 1,620 k-points) to 2.9 min (47 atoms, 135 k-points) on 16 vCPUs (Intel Xeon), summing to 4.3 min.", "Our DFT code, r²SCAN single point (4 atoms, 216 k-points): 35 s on 4 vCPUs (Intel Xeon).", "Together these used 2.1 vCPU-hours.", "Its runs, timed or not, include those on the perfect crystal, but not any shared ones behind its element's energy."]}}